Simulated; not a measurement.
{"formula": "TlAsO3", "space_group": "R-3", "property": "spin–orbit splittings at the band edges", "method": {"name": "r²SCAN with spin–orbit coupling", "program": "dft", "known_error": "In our tests on 11 semiconductors with no atom heavier than tellurium, r²SCAN's split-off energies were typically 5% under the measured ones (in Carrier and Wei, arXiv:cond-mat/0403409), while its gaps are usually too narrow, and its spin splittings have had only one test against measurement (Sakano et al., arXiv:1205.3005)."}, "notes": ["The bands, and so the gap, were made self-consistent with spin–orbit coupling, with no atom moved.", "The crystal has an inversion, which with time reversal keeps every level twofold, so no band's spins are split.", "Coordinates of k are in the reciprocal axes of the conventional cell.", "The remaining notes are on the crystal's structure and ground state.", "The gap in r²SCAN+rVV10 is typically 20 to 30% too narrow, by our tests.", "With spin–orbit coupling a gap in r²SCAN+rVV10 is usually too narrow, so it needn't be nearer the real one than the gap without."], "structure": {"cell": {"a": 4.878, "c": 22.651}, "sites": [["Tl", "6c", 0, 0, 0.1181], ["As", "6c", 0, 0, 0.3333], ["O", "18f", 0.0001, 0.3822, 0.0456]], "relaxed_in": "r²SCAN+rVV10", "starting_structure": "a calculated one, made by putting other elements into a structure from the Materials Project or the Crystallography Open Database and relaxing it with the learned potential PET-OMat"}, "values": {"r²SCAN_gap_without_the_coupling_eV": 2.66, "r²SCAN_gap_with_the_coupling_eV": 2.54, "valence_top_at": "Γ", "conduction_bottom_at": "near k = (0.33, 0.29, 0.35)", "valence_spin_splitting_meV": 0, "valence_spin_splitting_coefficient_α_eV_Å": 0, "conduction_spin_splitting_meV": 0, "conduction_spin_splitting_coefficient_α_eV_Å": 0}, "ground_state": {"method": "r²SCAN+rVV10", "program": "dft", "energy_above_hull_meV_per_atom": 0, "magnetic_order": "none"}, "notes_on_the_results": {"notes": ["Without the coupling, neither edge is a threefold level that lies clear of the other bands, so no split-off energy is given."]}, "run_times": {"this_property": ["r²SCAN single point, 2 runs (10 atoms): 5 s (64 k-points) and 15 s (256 k-points) on 4 vCPUs (Intel Xeon).", "r²SCAN single point with band energies, 3 runs (10 atoms, 64 k-points): from 7 s (bands at 19 k-points) to 12 s (bands at 69 k-points) on 4 vCPUs (Intel Xeon), summing to 30 s.", "r²SCAN+SOC single point with band energies (10 atoms, 64 k-points, with a search for the band edges over many further k-points): 6 s on 16 vCPUs (AMD EPYC).", "Together these used 4.9 vCPU-minutes."]}}